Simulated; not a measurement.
{"formula": "Pd2ZrSi", "space_group": "Cmcm", "property": "band gap", "method": {"name": "HSE06, without phonons or spin–orbit coupling", "program": "dft", "known_error": "In our tests HSE06 closed several narrow gaps, of up to 0.3 eV, and an optical one of 0.75 eV. A zero can also be false where the real crystal has a lower symmetry."}, "structure": {"cell": {"a": 3.832, "b": 9.651, "c": 6.938}, "sites": [["Pd", "8f", 0, 0.1405, 0.0514], ["Zr", "4c", 0, 0.4407, 0.25], ["Si", "4c", 0, 0.7257, 0.25]], "relaxed_in": "r²SCAN", "starting_structure": "a guess, made by putting other elements into a known structure and scaling its cell"}, "values": {"band_gap_eV": 0.0}, "ground_state": {"method": "r²SCAN", "program": "dft", "energy_above_hull_meV_per_atom": 63, "band_gap_eV": 0.0, "magnetic_order": "none"}, "run_times": {"this_property": ["HSE06 single point with band energies (8 atoms, 108 k-points, bands at 8 k-points): 18 s on 16 vCPUs (AMD EPYC)."]}}